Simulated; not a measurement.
{"formula": "Sc2Zn3In3", "space_group": "Pmmm", "property": "optical response and colour of a metal", "method": {"name": "r²SCAN", "program": "dft", "known_error": "In our tests on 21 metals, its reflectance near 633 nm missed the measured one by 4 percentage points in the median, but by 19 to 28 in copper, TiN and AuAl₂, and in an earlier test by 38 in VN."}, "notes": ["The spectrum is that of independent particles, without local fields or spin–orbit coupling. The free electrons' damping isn't calculated, but taken as 0.1 eV. The transitions between bands are smeared by 0.1 eV, and their lifetimes, which would smooth peaks and dips, are left out.", "A reflectance is a flat surface's at normal incidence, and the colour is that of its mirror reflection in daylight. They and ε are means over polarisations. The film is free-standing and has that mean ε, and the sunlight is AM1.5G. The sphere is far smaller than the wavelength, and a value for a range is a mean over photon energy.", "The lowest plasmon is taken as the first energy at which ε₁ rises through zero with an ε₂ under 2, or under 5 if that zero is sharp. The strongest peak of energy loss can lie far higher. Over 8 eV ε₁ often grazes zero, so the plasmon can be many eV wide, and another zero could have counted. Its energy hasn't been tested against measurement."], "values": {"unscreened_plasma_energy_of_free_electrons_eV": 5.45, "least_unscreened_plasma_energy_over_polarisations_eV": 5.19, "polarisation_of_plasmon_and_onset": "none, as they are those of the mean ε", "lowest_plasmon_eV": 12.69, "interband_onset_eV": null, "reflectance_percent": {"450 nm": 59, "550 nm": 64, "633 nm": 61, "650 nm": 60}, "permittivity_at_633_nm": {"ε1": -0.33, "ε2": 31}, "interband_ε2": {"0.5 eV": 28, "0.75 eV": 24, "1 eV": 24, "1.25 eV": 24, "1.5 eV": 26, "2 eV": 30, "3 eV": 13, "5 eV": 9.6}, "plasmonic_quality_−ε1/ε2_at_633_nm": 0.01, "colour_CIELAB": {"L*": 83, "a*": -3, "b*": 3, "C*": 4}, "sunlight_absorbed_by_an_opaque_piece_percent": 38, "daylight_through_a_10_nm_film_percent": 16, "width_of_hyperbolic_range_eV": 0.0, "absorption_of_a_small_sphere_in_water_um2_per_um3": {"400 to 700 nm": 13, "700 to 1350 nm": 5.1}, "mean_interband_ε2_from_800_to_2500_nm": 25}, "structure": {"cell": {"a": 4.255, "b": 4.28, "c": 8.476}, "sites": [["Sc", "2q", 0, 0, 0.244], ["Zn", "1b", 0.5, 0, 0], ["Zn", "2t", 0.5, 0.5, 0.2366], ["In", "1d", 0.5, 0, 0.5], ["In", "1e", 0, 0.5, 0], ["In", "1g", 0, 0.5, 0.5]], "relaxed_in": "r²SCAN", "starting_structure": "a calculated one from the Alexandria database"}, "ground_state": {"method": "r²SCAN", "program": "dft", "energy_above_hull_meV_per_atom": 26, "magnetic_order": "none"}, "notes_on_the_results": {"notes": ["The free electrons' plasma energy is 5.45 eV (5.7 along a, 5.5 along b and 5.2 along c). The mean ε₁ first rises through zero at 1.25 eV, but with an ε₂ of 25 that is too damped to count as a plasmon. The lowest zero that is sharp, or has little loss, is the plasmon at 12.69 eV.", "Up to 8 eV, the mean ε₂ of the transitions between bands has a local peak of 30 at 1.9 eV. It is already over 1 at 0.3 eV, the lowest energy that is looked at, so no onset is given. A clear window, in which it stays under 1 just above the plasmon, is looked for only where the plasmon lies under 5 eV.", "The absorption of a small sphere of it in water has no strong, clear peak between 0.5 and 5 eV, but rises to 50 μm² per μm³ by 5 eV. The sphere's plasmon needs ε₁ near −3.5 and a small ε₂.", "From 1.17 eV to 1.33 eV, ε₁ is negative for one polarisation and positive for another. But to count as hyperbolic it has to be larger in size than ε₂ in both, and no such range is 0.05 eV wide. Within that stretch it comes nearest at 1.26 eV, where ε is 1.1 + 24i along a, 2.2 + 26i along b and −2.2 + 26i along c."]}, "run_times": {"this_property": ["r²SCAN single point with independent-particle optics (8 atoms, 392 k-points, 196-point k-mesh for the optics, 107 bands, k·p interpolation between the k-points): 68 s on 4 vCPUs (AMD EPYC)."]}}